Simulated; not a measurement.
{"step": "CH3NCH2* + O* → CH3NCH* + OH*", "face": "Mo(111)", "about": "Part of a network of reactions for the thermal atomic layer deposition of Mo on itself. The slab was cut from the crystal at rev-vdW-DF2's lattice (a = 3.149 Å), and is 9.7 Å thick, with its lowest 50% of atoms held. In rev-vdW-DF2 its surface energy is 8% above that of the lowest face that was tried, (110). In rev-vdW-DF2's tests of this slab with Cl, CO and an adatom, a finer k-mesh than the energies' moved an energy of adsorption by up to 0.03 eV (1.5%), a wider cell (where the site was the same) by 0.010 eV (0.6%), and more held layers by 0.06 eV (3.7%), where the percentages are of those energies' mean size.", "method": "Plane-wave PAW DFT in our DFT code. rev-vdW-DF2 made the structures and vibrations, from starts that learned potentials proposed, and r²SCAN+rVV10, optB88-vdW and RPBE are single points on those structures. optB88-vdW is close kin to rev-vdW-DF2, so their agreement shows little, and RPBE has no dispersion, so it binds large fragments too weakly. A star marks what is adsorbed. Each fragment is alone in its cell on a clean face, where a film that grows is crowded and rough. Energies are electronic, with no zero-point energy unless they say so. The slab is Mo84, with its lowest 42 atoms held, in a cell of 1.20 nm² by 27.5 Å, with a dipole correction. Its k-mesh is 2×2 shifted for structures and 3×3 shifted for energies, which are extrapolated from a Gaussian smearing of 0.2 eV. Each energy had a search for lower electronic states. rev-vdW-DF2's also tested for a magnet, and the other methods have spin only where it found one. Wavenumbers are with the slab held still, so by the reduced mass the stretch of a bond to one of its atoms is too low, by up to about half where that atom is much the lighter. Reactants and products are each at their lowest found, and apart, from runs that aren't among those timed here. Atoms count as bonded within 1.22 times the sum of their covalent radii plus 0.1 Å, and hollows of different stacking aren't told apart.", "search": "The learned potential PET-MAD began 18 scans and 40 guesses with the bonds half made, and refined the lowest, which it also tried at 24 other places. Another learned potential climbed from 32 copies of the lowest tops. DFT tried 1 of the lowest paths, and a lower one may exist. Moves between sites and conformers are taken to be faster than the step. One calculator jumped between all these structures, which is the likely cause of any warning on its trajectory's energy.", "known_errors": ["Against 15 barriers of small molecules on Ru, Rh, Ir and NiAl, derived from measurements (three are those of functionals that match molecular beams, one of them RPBE), the mean absolute error was 0.41 eV (46% of the mean size) in rev-vdW-DF2, 0.50 (55%) in r²SCAN+rVV10, 0.35 (39%) in optB88-vdW and 0.16 (18%) in RPBE. On average rev-vdW-DF2 put the 7 from the gas 0.56 eV (77%) too low, the 5 splittings on the surface 0.29 eV (31%) too low and the 3 recombinations 0.28 eV (22%) too high. In rev-vdW-DF2, 29 differences between them of over 0.2 eV (0.87 on average) were 58% off, and 86% had the right sign. So rev-vdW-DF2 missed our pass mark (0.2 eV and 25%, with differences under 50% off and 85% right in sign). RPBE met it. Trends between faces are barely tested. No measured case had a halogen, a precursor or a large ligand, or was on Mo or a silicide.", "A random 162 steps were searched again on PET-MAD alone, about three times as hard and from another seed. In rev-vdW-DF2 its top was over 0.1 eV lower (about 14% of a typical barrier) in 24, and that much higher in 11. Only 10 of the lower ones were converged saddles that lead to the products, and those were at most 0.5 eV lower.", "As a test of the program alone, VASP made r²SCAN+rVV10 single points on the same structures for 1099 steps of smaller fragments without spin. Its barriers differed from our DFT code's by a mean 0.004 eV (0.6% of their mean size), and by at most 0.03."], "outcome": "The top is a saddle that was converged on DFT's forces, with a negative curvature along its mode. DFT relaxations from its two sides gave the structures before and after it. Those could stop at 0.05 eV/Å, so either may be a shelf and no true minimum.", "top_above_the_reactants_eV": {"rev-vdW-DF2": 1.03, "r²SCAN+rVV10": 1.09, "optB88-vdW": 1.06, "RPBE": 0.87, "range": "0.22 eV, 22% of their mean size (0.06 eV without RPBE)"}, "reaction_energy_eV": {"rev-vdW-DF2": 0.5, "r²SCAN+rVV10": 0.44, "optB88-vdW": 0.57, "RPBE": 0.43, "range": "0.14 eV, 29% of their mean size (0.13 eV without RPBE)", "signs": "agree"}, "rates": {"about": "By transition-state theory, at kT/h over the highest in free energy of the top and the two sides, with no tunnelling, diffusion or count of equivalent paths. Where two fragments meet, a constant is per site, and is to be multiplied by both coverages. The adsorbate's atoms vibrate harmonically on a rigid slab, with imaginary modes and those under 50 cm⁻¹ raised to that, which understates the entropy of what is loosely bound.", "°C": [200, 300, 400], "forward": {"rev-vdW-DF2_zero_point_change_to_the_top_eV": -0.14, "rev-vdW-DF2_prefactor_over_the_top_at_300_°C_per_s": "7.5e+12", "log10_rate_constant_per_s": {"rev-vdW-DF2": [3.4, 5.1, 6.3], "r²SCAN+rVV10": [2.7, 4.5, 5.8], "optB88-vdW": [3.1, 4.8, 6.1], "RPBE": [5.1, 6.5, 7.5], "range": [2.4, 2.0, 1.7], "range_without_RPBE": [0.7, 0.6, 0.5]}}, "backward": {"rev-vdW-DF2_zero_point_change_to_the_top_eV": -0.09, "rev-vdW-DF2_prefactor_over_the_top_at_300_°C_per_s": "1.0e+12", "log10_rate_constant_per_s": {"rev-vdW-DF2": [7.4, 8.2, 8.7], "r²SCAN+rVV10": [6.1, 7.1, 7.8], "optB88-vdW": [7.8, 8.5, 9.0], "RPBE": [8.4, 9.0, 9.4], "range": [2.3, 1.9, 1.6], "range_without_RPBE": [1.7, 1.4, 1.2]}}}, "in_rev-vdW-DF2": {"apart": {"CH3NCH2*": "C to 2 Mo; N to 2 Mo", "O*": "O to 4 Mo", "CH3NCH*": "C to 4 Mo; N to 3 Mo", "OH*": "O to 2 Mo"}, "along_the_path": {"before": {"eV_against_the_top_on_the_structures_mesh": -0.87, "parting_C1–H2_Å": 1.11, "forming_H2–O9_Å": 2.61, "bonded": "C to 2 Mo; N to 2 Mo; O to 2 Mo"}, "top": {"eV_against_the_top_on_the_structures_mesh": 0.0, "parting_C1–H2_Å": 1.48, "forming_H2–O9_Å": 1.26, "bonded": "C to 2 Mo; N to 2 Mo; O to 2 Mo"}, "after": {"eV_against_the_top_on_the_structures_mesh": -0.52, "parting_C1–H2_Å": 2.92, "forming_H2–O9_Å": 0.98, "bonded": "C to 2 Mo; N to 2 Mo; O to 2 Mo"}}, "at_the_top": {"bonds_to_the_slab_Å": {"C1–Mo(s)": [2.14, 2.45], "N4–Mo(s)": [2.1, 2.32], "O9–Mo(s)": [2.01, 2.11]}, "own_bonds_Å": {"C1–H3": 1.11, "C1–N4": 1.4, "N4–C5": 1.47, "C5–H6": 1.1, "C5–H7": 1.1, "C5–H8": 1.11}, "bader_charge_e": -1.64, "bader_charges_e": {"C1": -0.14, "H2": 0.39, "H3": 0.0, "N4": -1.14, "C5": 0.3, "H6": 0.01, "H7": 0.02, "H8": 0.0, "O9": -1.09}, "work_function_eV": {"clean": 4.27, "with_it": 4.0}, "d_band_centre_of_the_bonded_atoms_when_clean_eV": -0.14, "largest_move_of_a_slab_atom_Å": 0.16, "wavenumbers_cm-1": "1519i 86 157 181 193 280 286 318 343 401 504 587 688 909 1061 1076 1107 1204 1214 1267 1384 1411 1427 2810 2883 2951 2978", "structure_Å": "C1 0.00 0.00 1.47; H2 1.47 0.00 1.36; H3 -0.32 0.55 2.38; N4 -0.54 -1.29 1.44; C5 -1.38 -1.66 2.59; H6 -1.83 -2.65 2.43; H7 -0.76 -1.69 3.51; H8 -2.20 -0.94 2.73; O9 2.73 0.01 1.18; Mo(s) -1.25 -0.42 -0.59; Mo(s) 0.40 1.54 0.04; Mo(s) -0.35 -2.86 0.07; Mo(s) 2.95 1.06 -0.64; Mo(s) 3.68 -1.38 0.08"}}, "run_times": ["a search for a fragment's poses with the learned potential PET-MAD (92 atoms): 695 s on 16 vCPUs (Intel Xeon).", "a search for a step's saddles with the learned potential PET-MAD (93 atoms): 1,399 s on 16 vCPUs (AMD EPYC).", "rev-vdW-DF2 search for a saddle and its ends in our DFT code, with the learned potential PET-MAD choosing the steps (93 atoms): 1,073 s on 16 vCPUs (Intel Xeon).", "rev-vdW-DF2 relaxation of a slab in our DFT code (84 atoms): 71 s on 16 vCPUs (Intel Xeon).", "rev-vdW-DF2 single point on a slab in our DFT code, with a search for lower electronic states, 2 runs (84 atoms): 73 to 595 s each on 16 vCPUs (AMD EPYC, Intel Xeon).", "r²SCAN+rVV10 single point on a slab in our DFT code, with a search for lower electronic states, 2 runs (84 to 93 atoms): 220 to 321 s each on 16 vCPUs (AMD EPYC).", "optB88-vdW single point on a slab in our DFT code, with a search for lower electronic states, 2 runs (84 to 93 atoms): 70 to 121 s each on 16 vCPUs (AMD EPYC).", "RPBE single point on a slab in our DFT code, with a search for lower electronic states, 2 runs (84 to 93 atoms): 80 to 101 s each on 16 vCPUs (AMD EPYC).", "searches for saddles and their ends with a learned potential, and not DFT (93 atoms): 14 s on one shared H100.", "a run of our DFT code that needed more memory (93 atoms): 546 s on 16 vCPUs (AMD EPYC).", "rev-vdW-DF2 single point on a slab in our DFT code, with a search for lower electronic states (93 atoms): 497 s on 32 vCPUs (AMD EPYC).", "rev-vdW-DF2 force constants of an adsorbate by finite differences in our DFT code, 2 runs (93 atoms): 494 to 872 s each on 16 vCPUs (AMD EPYC)."]}